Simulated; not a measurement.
{"formula": "IrSbAs", "space_group": "P2_1/c", "property": "point defect", "of": {"defect": "O on As's site"}, "method": {"name": "HSE06 supercell at one k-point, with the atoms held where r²SCAN left them after a search in PBEsol, and corrected for its size", "program": "VASP 6.6.1, with our DFT code for the band gap and the permittivities, our DFT code for the step to the valence-band top, and pydefect 0.10.1 for the correction", "known_error": "Twenty donors' levels were 0.13 eV from measured ones on average, but the eight deeper than 0.1 eV were 0.3 off and the worst 1.2. Any check of this hybrid's levels against measurement, here or in the notes, used r²SCAN's step from the supercell's highest filled level to the valence-band top. None was repeated with the hybrid's own step, which is used here. That step is calculated in our DFT code, and is taken to be the same in VASP."}, "notes": ["Charges from +1 to −1 were calculated, in a supercell of 48 atoms whose images lie 9.5 Å apart. There, at one mean-value k-point, away from Γ, VASP relaxed twelve defect structures with PBEsol, and then, with r²SCAN, the best at each charge that the defect held. A relaxation stops, often at its first step in the second functional, once it is predicted to gain under 4 meV more in the first or 8 meV in the second, and that gain is counted. One that runs out of steps may have up to 50 meV left. The size correction (after Kumagai and Oba) uses a static permittivity of 26 to 28 by axis.", "Only the nearest neighbours are listed, so longer bonds may be left out."], "caution": "The crystal's structure or ground state is in some doubt; see the notes after the results.", "structure": {"cell": {"a": 6.383, "b": 6.344, "c": 6.442, "beta": 113.64}, "sites": [["Ir", "4e", 0.2153, 0.008, 0.204], ["Sb", "4e", 0.3459, 0.6276, 0.1301], ["As", "4e", 0.1524, 0.136, 0.8226]], "relaxed_in": "r²SCAN", "starting_structure": "a calculated one from the Alexandria database"}, "values": {"host_band_gap_eV": 1.27, "stable_charges": [1, -1], "transition_levels": [{"charges": "+1/-1", "above_valence_band_eV": 0.51, "below_conduction_band_eV": 0.76}]}, "ground_state": {"method": "r²SCAN", "program": "our DFT code", "energy_above_hull_meV_per_atom": 0, "magnetic_order": "none"}, "notes_on_the_results": {"notes": ["VASP then ran HSE06 on three of the defect's structures and on the perfect cell, with the atoms held. Those are the states that were stable in r²SCAN or might become so, and the hybrid hasn't tested any other charge. The valence-band top is the perfect cell's highest level, moved by HSE06's own step from its k-point to the true top, and the gap of 1.3 eV is HSE06's by our DFT code. These values leave out spin–orbit coupling, which narrows the ground state's gap by 0.05 eV. The step from the perfect cell's highest filled level to the valence-band top is 0.23 eV, by two HSE06 runs in our DFT code on r²SCAN's structures: the perfect supercell at its one k-point, and the crystal's own cell on a k-mesh. Having only one k-point shifts that level, usually downwards through the exact exchange, and counting the step from it cancels that error.", "As the Fermi level rises through the gap, the defect's charge goes from +1 to −1. (+1/−1) lies 0.51 eV above the valence-band top and 0.76 eV below the conduction-band bottom. It takes more than one electron at once (negative U), and there the charge 0 lies 0.33 eV higher.", "Counting from the valence-band top, the study from r²SCAN's energies, in the same gap, has (+1/−1) at 0.63 eV.", "At a charge of +1, it has 2 Ir at 2.18 to 2.26 Å and 1 Sb at 2.26 Å, where As had 3 Ir at 2.46 Å and 1 Sb at 2.66 Å (of which 1 Ir is now 2.93 Å away), and lies 0.4 Å off the site. At a charge of −1, it has 1 Sb at 2.04 Å and 1 Ir at 2.31 Å, where As had 3 Ir at 2.46 Å and 1 Sb at 2.66 Å (of which 2 Ir are now 2.92 to 3.01 Å away), and lies 0.4 Å off the site.", "The remaining notes are on the crystal's structure and ground state.", "Without spin–orbit coupling, a narrow gap in r²SCAN of a compound of Sb, Te, Hg or Tl can be too wide as well as too narrow."]}, "run_times": {"this_property": ["Our DFT code, r²SCAN single point (12 atoms, 40 k-points): 13 s on 4 vCPUs (AMD EPYC).", "Our DFT code, HSE06 single point with band energies (12 atoms, 72 k-points, bands at 5 k-points): 4.0 min on 16 vCPUs (AMD EPYC).", "Our DFT code, r²SCAN single point with band energies (12 atoms, 80 k-points, bands at 4 k-points): 13 s on 4 vCPUs (AMD EPYC).", "Our DFT code, r²SCAN DFPT Γ-point phonons, permittivity and Born charges with their ground state (12 atoms, 96 k-points, 490-point k-mesh for the density and further k-points of its own for the field's response): 3.8 min on 16 vCPUs (AMD EPYC).", "pydefect, finite-size charge corrections, 13 runs: 2 to 3 s each on 4 vCPUs, summing to 27 s.", "Our DFT code, HSE06 single point of the perfect supercell for the step to the valence-band top (48 atoms, 1 k-point): 17 s on 16 vCPUs (Intel Xeon).", "Our DFT code, HSE06 single point with band edges for the step to the valence-band top (12 atoms, 100 k-points): 46 s on 16 vCPUs (Intel Xeon).", "Its runs, timed or not, include those on the perfect crystal, and the semilocal search for the defect's structures."]}}